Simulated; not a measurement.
{"formula": "Hf2Au", "space_group": "I4/mmm", "property": "electric field gradients and quadrupole couplings", "method": {"name": "r²SCAN", "program": "dft", "known_error": "These runs use's own PAW data, which differ from the ground state's."}, "notes": ["The gradients are for atoms at rest. Vzz is the tensor's principal value of largest size. A coupling is the size of eQVzz/h, for the isotope's tabulated quadrupole moment Q (Stone, IAEA, INDC(NDS)-0833, 2021).", "Spin–orbit coupling is left out, which can move the gradients at and beside Hf and Au. In our tests it moved some heavy elements' by next to nothing, and Bi's in Bi₂Se₃ by over half."], "caution": "Some of these results are doubtful; see the notes after them.", "structure": {"cell": {"a": 3.228, "c": 11.683}, "sites": [["Hf", "4e", 0, 0, 0.338], ["Au", "2a", 0, 0, 0]], "relaxed_in": "r²SCAN", "starting_structure": "a measured one from the Crystallography Open Database"}, "values": {"sites": {"Hf": {"Vzz_1e21_V_per_m2": 3.01, "asymmetry": 0.0, "isotope": "177Hf", "quadrupole_coupling_size_MHz": 245, "highest_NQR_line_MHz": 52.5}, "Au": {"Vzz_1e21_V_per_m2": -24.2, "asymmetry": 0.0, "Vzz_axis": "along c", "isotope": "197Au", "quadrupole_coupling_size_MHz": 320, "highest_NQR_line_MHz": 160}}}, "ground_state": {"method": "r²SCAN", "program": "dft", "energy_above_hull_meV_per_atom": 0, "magnetic_order": "none"}, "notes_on_the_results": {"notes": ["By Löwdin's projections in the DFT code, Au's d orbitals hold 9.54 electrons, and dxy + dx²−y² − (dxz + dyz)/2 − dz² is 0.00, with z along the axis of Vzz. These counts move charge from anions to cations, so they compare only between sites with like neighbours, and to about 0.03 electron. A positive imbalance makes Vzz more positive, but uneven p orbitals, which aren't counted, often outweigh it.", "The gradient at Au is less sure than the known error says. Those of linear gold(I) were 11 to 38% too small, and those of square-planar gold(III) up to 1.9 mm/s off, most of all where the measured one is near zero.", "At Hf, a coarser mesh of k-points may change the gradient by up to a quarter, or by 0.04 × 10²¹ V/m² where it is small."]}, "run_times": {"this_property": ["r²SCAN single point with electric field gradients (3 atoms, 18,000 k-points): 98 s on 4 vCPUs (Intel Xeon).", "r²SCAN single point with electric field gradients on a coarser k-mesh as a check (3 atoms, 6,561 k-points): 47 s on 4 vCPUs (Intel Xeon).", "r²SCAN single point (3 atoms, 3,456 k-points): 16 s on 4 vCPUs (AMD EPYC).", "Together these used 11 vCPU-minutes."]}}